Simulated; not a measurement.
{"material": "amorphous Hf₀.₇La₀.₃O₁.₃₅N₀.₃₄ on GaN", "family": "amorphous insulators on GaN and silicon carbide", "design": {"channel": "GaN", "host": "Hf", "guest": "La", "share": 0.3, "nitrogen": 0.2}, "what": "band alignment of amorphous Hf₀.₇La₀.₃O₁.₃₅N₀.₃₄ on GaN(0001)", "method": "The line-up is the mean of 10 stacks in r²SCAN, and the insulator's edges are the median of 6 vibrating cells in dielectric-dependent PBE0. All were quenched with the learned potential PET-MAD. The channel's edges are HSE06's, with spin–orbit coupling. The code is our DFT code, but for the channel's lattice and spin–orbit shift and the permittivity, which are VASP's. The interfaces are abrupt, with no interlayer. A stack has a gap if r²SCAN gives it over 0.3 eV at its one k-point. The others are averaged in, and the barriers are unsound if they are the majority. The optical permittivity is from r²SCAN in VASP.", "check_against_measurements": {"summary": "Barriers for holes were compared with 18 photoemission values from three groups, mostly of simple oxides on GaN. A change of insulator within one group's values was 0.63 eV off, against 1.03 eV for predicting no change, but among the metal oxides alone it was hardly better than predicting no change. Barriers for electrons failed the same check (1.6 eV off, no better than no change), and oxynitrides, the interface's own dipole and the other properties are unchecked.", "properties": {"barrier for holes": {"bar": "missed, with an error in a change of 0.63 eV, where 0.5 was allowed and predicting no change gives 1.03", "least_change_taken_as_resolved": "0.65 eV"}}, "failed": {"barrier for electrons": "an error in a change of 1.63 eV, against a bar of 0.50 and 1.60 for predicting no change"}}, "known_limit": "Against 12 measured cases on GaN and SiC, ten of this method's conduction edges were within about 0.8 eV, as often high as low. MgO's was about 3 eV too low, and that of an oxide of Al and Ti 1.5 eV too high. So a change in the barrier for electrons between insulators was no better than predicting none.", "caveats": ["By our own rule, a cell is partly crystallised if its cations' strongest Bragg peak is over half a perfect crystal's. Glassy ones have 0.15 to 0.4 of it, and some lie between.", "The hybrid's gaps of these glasses can miss those of real films by about 2 eV either way. Silica's is 9.9 eV against a measured 8.9 (Afanas'ev and Stesmans, 2000), and MgO's barriers on GaN are 2.3 eV for holes and 0.1 for electrons, against a measured 1.2 and 2.8 (Supardan and colleagues, 2019)."], "against_photoemission": "This very pair wasn't compared. In the check's HfO₂ on GaN, the barrier for holes is 0.31 eV above the median of 2 series of measurements (whose values span 1.3 eV). Nitrogen moves the valence edge, and this design may miss by another amount.", "percent_of_stacks_with_a_gap": 100.0, "channel_gap_ev": 3.154, "values": {"electron_barrier_ev": 1.268, "hole_barrier_ev": -0.04, "insulator_gap_ev": 4.382, "density_g_cm3": 8.175, "optical_permittivity": 4.651}, "standard_errors_of_sampling": {"electron_barrier_ev": 0.128, "hole_barrier_ev": 0.13, "insulator_gap_ev": 0.087, "density_g_cm3": 0.062, "optical_permittivity": 0.044}, "partly_crystallised_but_counted_with_the_rest": {"stacks": "0 of 10", "cells_of_the_glass": "0 of 6"}, "definitions": "The barrier for holes is the channel's valence edge less the insulator's, and that for electrons is the insulator's conduction edge less the channel's. By our own rule, the glass's valence edge passes over one filled level for every 20 anions, which in oxides usually puts it 0.2 to 0.7 eV under the highest, and with nitrogen can put it further. Its conduction edge passes over up to as many empty levels that are spread over fewer than ten atoms.", "run_times": ["r²SCAN and HSE06 on the channel's crystal in our DFT code (4 atoms): 11 s on 16 vCPUs (Intel Xeon).", "melt, quench and vibrations of the glass with PET-MAD, 6 runs (99 atoms): 1,258 to 2,766 s each on 4 vCPUs (AMD EPYC, Intel Xeon).", "r²SCAN relaxation of the glass in our DFT code, 6 runs (99 atoms): 297 to 1,242 s each on 16 vCPUs (Intel Xeon).", "levels of the glass in our DFT code, once with HSE06 and twice with dielectric-dependent PBE0, 6 runs (99 atoms): 712 to 1,100 s each on 16 vCPUs (Intel Xeon).", "melt and quench of the insulator on the channel with PET-MAD, 10 runs (283 atoms): 1,078 to 2,027 s each on 16 vCPUs (AMD EPYC, Intel Xeon).", "r²SCAN relaxation of the stack in our DFT code, 10 runs (373 atoms): 507 to 1,505 s each on 16 vCPUs (Intel Xeon)."]}